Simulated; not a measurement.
{"subject": "Diffusion of one Rh adatom on α-cristobalite SiO₂(101) with 4.9 Si–CH₃ per nm²", "series": ["Adatoms on α-cristobalite SiO₂(101) with 4.9 Si–CH₃ per nm², in which the adatom changes"], "substrate": "The cell has C₈H₃₂O₅₆Si₃₂ and one adatom, in 12.86 × 12.86 Å at 99°, and is 24.8 Å high. The slab was cut from the bulk crystal, with two sheets of tetrahedra. Its lowest layers are held at the bulk's places, and their cut bonds are capped with H. Its top was annealed with the learned potential PET-MAD-S 1.6, and r²SCAN+rVV10 then chose among several forms. Its lattice constants are r²SCAN+rVV10's. The clean slab was relaxed in each semilocal method, also from one random shake, which found nothing lower by over 0.02 eV.", "method": {"r²SCAN+rVV10": "Plane-wave PAW in the DFT code, with a cutoff of 570 eV (the middle of a smooth one), 2 × 2 k-points centred on Γ, Gaussian smearing of 0.01 eV extrapolated to zero, and a dipole correction. Spin is collinear, with a free moment. Each site and saddle is converged to 0.03 eV/Å on DFT's own forces, and each saddle's DFT curvature along its path is negative or nearly zero, unless a doubt says otherwise. Forces had an SCF tolerance of 1e-6 eV an atom, which is looser than the default. Each energy had the default, and the program's search for lower electronic states.", "rev-vdW-DF2": "Converged in the same way in the same cell, with a cutoff of 510 eV. Its points began at r²SCAN+rVV10's, and it had no search of its own for other sites or paths.", "PBEsol": "Converged in the same way in the same cell, with a cutoff of 510 eV. Its points began at r²SCAN+rVV10's, and it had no search of its own for other sites or paths.", "HSE06+D3(BJ)": "Single points on r²SCAN+rVV10's structures, at 510 eV, with the search for lower electronic states. D3 has its published weights, under which its coefficients can jump along a path, so the barriers are HSE06's without it. Only each route's highest saddle was repeated.", "search": "The learned potential PET-MAD-S v1.6.0, corrected to this case's 458 r²SCAN+rVV10 points, proposed the structures. From 27 unlike places it found 65 sites and traced 72 paths between sites. Exchange with the surface's atoms isn't covered. Those counts may include copies that differ only by a turn of a methyl group. Every energy here is DFT's, but which sites a saddle joins, and the stability of each point in other directions, rest on that corrected potential. Two uncorrected potentials also relaxed starts on and between the surface's caps. DFT tried 4 proposals of theirs, which gave no site under the lowest until then. Routes that stop at a minimum beneath the surface weren't sought.", "left_out": "The energies have no zero-point or thermal part, and no spin–orbit coupling. The cell is neutral, and the surface has no defects but those named."}, "known_errors": ["Against 87 measured barriers on flat faces, mostly of metals, r²SCAN+rVV10's median error is 26% (0.08 eV), more often too high than too low, which misses our mark of 20%. Between cases that share an adatom or a substrate and differ by over 0.1 eV, it has the right order in 169 of 186 pairs, with a mean error of 47% of the mean difference. The measurements have errors too, and those of different laboratories sometimes differ severalfold. Only 9 of them aren't on metals (Ge(001), Si(001), TiO2(110), graphene), and there the median error is 31% (0.09 eV), or 26% in PBEsol.", "Against 26 measured adsorption energies of metal atoms, nearly all on metals, r²SCAN+rVV10's median error is 26% (0.53 eV; always guessing the measured median gives 15%), and it binds too strongly in 21. That misses our mark of 10%.", "A harder search from other starts, begun on another potential, was made for 19 random cases of this sort (4 slower ones, on the less symmetric faces above all, had not ended, and may do worse). It changed 1 of 18 barriers by over 0.03 eV (+0.12 eV), and 3 more had a value in only one of the searches. Rearranged structures are only met by chance, and it met one over 0.1 eV below the usual search's lowest in 4 of those cases. In one its lowest site was 0.1 eV (3%) lower.", "Thicker or wider slabs of this sort weren't tried with an adatom."], "meanings": "An adsorption energy is from the clean slab and the free atom, and is negative where the atom binds. A barrier for hopping is the highest saddle on the lowest route that was found from the adatom's lowest site to a copy of it, less that site's energy. A structure counts as rearranged, and not as a site, if an atom of the slab has left its place, or if the adatom lies over 2 Å below where it would touch the slab from above (by covalent radii). The capping C isn't counted in that height, so a site may lie between the caps or under them. At a site no such C has come off the slab. Hydrogen isn't counted in that height, and at a site the hydrogens may have turned, and one may have left its atom, by up to 4.2 Å.", "doubts": ["Some of these results are doubtful; see the notes after them."], "energies_eV": {"adsorption energy": {"r²SCAN+rVV10": -1.976, "rev-vdW-DF2": -2.103, "PBEsol": -2.733, "HSE06+D3(BJ)": -1.587}, "adsorption energy in the rearranged structure": {"r²SCAN+rVV10": -2.099}}, "not_found": ["r²SCAN+rVV10 has no barrier for hopping in the easiest direction, as its search ended with no route whose site and highest saddle it had both matched to converged ones."], "agreement_between_methods": ["The adsorption energy spans 1.146 eV among these 4 methods, or 55% of their mean size.", "They agree on the sign of each energy that more than one of them gives."], "sites_and_saddles_in_r²SCAN+rVV10": {"lowest site": {"nearest_neighbours_A": "1 H at 1.54, 1 H at 1.91, 1 C at 2.07", "height_over_the_clean_slab's_outermost_atom_A": -0.62, "most_displaced_atom_of_the_slab_but_any_H_that_keeps_its_bond": "H, by 1.58 Å, with its neighbours 1 Rh at 1.54 Å", "adatom's_Bader_charge_e": 0.39, "adatom's_Hirshfeld_moment_muB": 0.89, "cell's_moment_muB": 1.0, "highest_filled_and_lowest_empty_level_at_the_sampled_k_points_from_the_vacuum_eV": {"r²SCAN+rVV10": [-5.15, -3.42], "HSE06+D3(BJ)": [-5.97, -2.68]}, "atoms_around_the_adatom_A": "Rh 0.00 0.00 0.00; H -0.36 0.10 1.49; H 1.39 -1.08 0.73; C -1.65 1.25 -0.12; H -0.92 -2.01 -0.14; O 0.74 -0.25 -2.24; C 1.87 -1.72 -0.07; H -2.54 0.65 0.08; H -1.60 2.02 0.66; Si 2.09 -1.09 -1.80; H 1.38 -2.69 -0.04; H -2.62 -1.54 -0.41; C -1.90 -2.35 -0.53; Si -1.63 2.01 -1.77; Si -0.48 -0.30 -3.34; O -1.49 0.89 -2.96; H 2.88 -1.85 0.34; O -0.35 3.02 -1.81; O 3.37 -0.11 -1.80; H -2.21 -3.18 0.11; O -1.21 -1.73 -3.26; Si -1.82 -2.88 -2.30"}, "rearranged structure": {"energy_over_the_lowest_site_eV": -0.123, "nearest_neighbours_A": "1 C at 2.02, 1 Si at 2.22", "height_over_the_clean_slab's_outermost_atom_A": -1.25, "most_displaced_atom_of_the_slab_but_any_H_that_keeps_its_bond": "C, by 1.26 Å, with its neighbours 1 H at 1.09, 2 H at 1.10, 1 Rh at 2.02 Å", "adatom's_Bader_charge_e": -0.28, "adatom's_Hirshfeld_moment_muB": 0.85, "cell's_moment_muB": 1.0, "highest_filled_and_lowest_empty_level_at_the_sampled_k_points_from_the_vacuum_eV": {"r²SCAN+rVV10": [-4.93, -3.35]}, "atoms_around_the_adatom_A": "Rh 0.00 0.00 0.00; C -1.31 -0.93 1.22; Si -0.66 -1.21 -1.73; H -1.45 1.91 0.47; O 1.61 1.06 -1.54; H 2.15 -0.97 0.74; H -1.09 -0.55 2.23; H 0.21 2.49 0.84; H -2.35 -0.67 0.98; H -1.23 -2.02 1.23; C -0.78 2.78 0.46; O -0.22 -0.26 -3.02; C 2.98 -0.26 0.56; Si 0.53 1.16 -2.78; H 2.88 0.57 1.26; O 0.18 -2.61 -1.86; Si 3.06 0.36 -1.18; O -0.47 2.35 -2.37; O -2.22 -1.63 -2.00; Si -0.63 3.51 -1.23; H 2.06 -3.16 0.18; H -1.19 3.51 1.17; O -3.60 0.59 -1.80; H 3.91 -0.80 0.80; O 3.28 -0.81 -2.28"}}, "clean_surface": {"band_edges_on_a_Γ_centred_2x2_mesh_from_the_vacuum_eV": {"r²SCAN+rVV10": [-7.33, -0.64], "HSE06+D3(BJ)": [-8.13, -0.72]}, "the_same_at_the_k_points_of_the_adatom's_runs,_which_can_miss_the_edges": {"r²SCAN+rVV10": [-7.33, -0.64], "HSE06+D3(BJ)": [-8.13, -0.72]}}, "free_atom": {"moment_muB": {"r²SCAN+rVV10": 3.0, "rev-vdW-DF2": 3.0, "PBEsol": 3.0, "HSE06+D3(BJ)": 3.0}}, "notes_on_the_results": {"doubts": ["The search in r²SCAN+rVV10 stopped at its limit of paths or time, with rival routes untraced, so a barrier may be too high.", "The search met a structure in which the atom has gone beneath the surface, or displaced or reacted with its atoms, and which is 0.12 eV lower in r²SCAN+rVV10. So any barriers are those of a metastable adatom, and the barrier to that structure, which wasn't calculated, may be lower.", "At the lowest site one C–H bond has gone from 1.09 to 2.36 Å, with that H 1.54 Å from the adatom. So the adsorption energy includes a partial or whole reaction with the surface, and a hop may break and remake such bonds."]}, "run_times": ["r²SCAN+rVV10 relaxation of a clean slab (128 atoms): 267 s on 16 vCPUs (Intel Xeon).", "search for sites and paths on the learned potential PET-MAD-S v1.6.0 (129 atoms): 6,510 s on 16 vCPUs (AMD EPYC).", "r²SCAN+rVV10 single points that steer the search in the DFT code, 77 runs (129 atoms): 164 to 1,156 s each on 16 vCPUs (AMD EPYC, AMD EPYC 9755, AMD EPYC 9R45, Intel Xeon, Intel Xeon 6975P-C, Intel Xeon Platinum 8259CL, Intel Xeon Platinum 8488C).", "search for sites and paths on the learned potential PET-MAD-S v1.6.0, corrected to the DFT points so far, 12 runs (129 atoms): 6,099 to 12,506 s each on 16 vCPUs (AMD EPYC, Intel Xeon).", "r²SCAN+rVV10 points that settle a minimum, and its search for lower states, in the DFT code, 8 runs (129 atoms): 559 to 2,844 s each on 16 vCPUs (AMD EPYC, Intel Xeon, Intel Xeon 6975P-C).", "r²SCAN+rVV10 points that settle a saddle, and its search for lower states, in the DFT code, 17 runs (129 atoms): 330 to 10,290 s each on 16 vCPUs (AMD EPYC, Intel Xeon, Intel Xeon 6975P-C).", "search for sites between the caps, on the learned potential PET-MAD-S v1.6.0 (129 atoms): 412 s on 16 vCPUs (AMD EPYC).", "search for sites between the caps, on the learned potential PET-OMat-S v1.0.0 (129 atoms): 238 s on 16 vCPUs (Intel Xeon).", "r²SCAN+rVV10 single points that steer the search in the DFT code, 26 runs (129 atoms): 14 to 37 s each on one H100.", "r²SCAN+rVV10 points that settle a minimum, and its search for lower states, in the DFT code, 11 runs (129 atoms): 60 to 186 s each on one H100.", "r²SCAN+rVV10 points that settle a saddle, and its search for lower states, in the DFT code, 13 runs (129 atoms): 38 to 119 s each on one H100.", "r²SCAN+rVV10 single point of a clean slab, with the search for lower states, in the DFT code (128 atoms): 284 s on 16 vCPUs (Intel Xeon).", "r²SCAN+rVV10 states of a free atom in the DFT code (1 atoms): 56 s on 8 vCPUs (AMD EPYC).", "r²SCAN+rVV10 single point of a clean slab, for its band edges, in the DFT code (128 atoms): 7 s on one H200.", "rev-vdW-DF2 relaxation of a clean slab, 2 runs (128 atoms): 13 to 22 s each on one H100.", "rev-vdW-DF2 points that settle a minimum, and its search for lower states, in the DFT code, 2 runs (129 atoms): 36 to 98 s each on one H100.", "PBEsol relaxation of a clean slab, 2 runs (128 atoms): 12 to 17 s each on one H100.", "PBEsol points that settle a minimum, and its search for lower states, in the DFT code, 2 runs (129 atoms): 54 to 95 s each on one H100.", "rev-vdW-DF2 single point of a clean slab, with the search for lower states, in the DFT code (128 atoms): 14 s on one H100.", "rev-vdW-DF2 states of a free atom in the DFT code (1 atoms): 38 s on 8 vCPUs (AMD EPYC).", "PBEsol single point of a clean slab, with the search for lower states, in the DFT code (128 atoms): 16 s on one H100.", "PBEsol states of a free atom in the DFT code (1 atoms): 18 s on 8 vCPUs (AMD EPYC).", "HSE06+D3(BJ) single point of a clean slab, with the search for lower states, in the DFT code (128 atoms): 41 s on one H100.", "HSE06+D3(BJ) states of a free atom in the DFT code (1 atoms): 57 s on 8 vCPUs (AMD EPYC).", "HSE06+D3(BJ) single point of a clean slab, for its band edges, in the DFT code (128 atoms): 12 s on one H100.", "HSE06+D3(BJ) single points, with the search for lower states, in the DFT code (129 atoms): 49 s on one H100."]}